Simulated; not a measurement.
{"formula": "C18H8S6", "space_group": "P2_1/c", "property": "effective masses", "method": {"name": "r²SCAN+rVV10 without spin–orbit coupling or phonons, as the bare bands' conductivity masses, averaged over each edge's carriers at 300 K", "program": "The DFT code and BoltzTraP2 26.3.1"}, "notes": ["A carrier's mass is the harmonic mean over directions.", "The distance to the next band is the least at one k-point, among the states within 0.1 eV of the edge.", "Coordinates of k are in the reciprocal axes of the conventional cell."], "caution": "The crystal's structure or ground state is in some doubt; see the notes after the results.", "structure": {"cell": {"a": 6.167, "b": 4.706, "c": 27.428, "beta": 97.81}, "sites": [["C", "4e", 0.029, 0.1312, 0.3047], ["C", "4e", 0.0595, 0.5731, 0.8427], ["C", "4e", 0.1024, 0.5772, 0.4104], ["C", "4e", 0.121, 0.1171, 0.9496], ["C", "4e", 0.2112, 0.1538, 0.2816], ["C", "4e", 0.2668, 0.6992, 0.8491], ["C", "4e", 0.2926, 0.6043, 0.3882], ["C", "4e", 0.3269, 0.2387, 0.9582], ["C", "4e", 0.3998, 0.0613, 0.4959], ["H", "4e", -0.0081, 0.1705, 0.971], ["H", "4e", 0.1168, 0.7579, 0.2051], ["H", "4e", 0.2356, 0.2076, 0.7516], ["H", "4e", 0.2789, 0.0097, 0.52], ["S", "4e", 0.1073, 0.2043, 0.6164], ["S", "4e", 0.421, 0.5685, 0.8062], ["S", "4e", 0.4966, 0.112, 0.9168]], "relaxed_in": "r²SCAN+rVV10", "starting_structure": "a measured one from the Crystallography Open Database"}, "values": {"electron_mass_mₑ": 4.3, "electron_masses_by_direction_mₑ": {"along a": 2.7, "along b": 3.2, "normal to the ab plane": 41}, "electron_density_of_states_mass_mₑ": 4.1, "effective_density_of_conduction_states_at_300_K_per_cm3": 2.1e+20, "conduction_bottom_at": "zone-boundary point k = (0.5, 0.5, −0.5)", "distance_to_the_next_conduction_band_eV": 0.0, "hole_mass_mₑ": 6.9, "hole_masses_by_direction_mₑ": {"at 19° from the normal to the ab plane": 4.1, "along b": 6.0, "at 19° from a": 48}, "hole_density_of_states_mass_mₑ": 11, "effective_density_of_valence_states_at_300_K_per_cm3": 8.7e+20, "valence_top_at": "near k = (0.39, 0.33, −0.72)", "distance_to_the_next_valence_band_eV": 0.0}, "ground_state": {"method": "r²SCAN+rVV10", "program": "dft", "energy_above_hull_meV_per_atom": 227, "magnetic_order": "none"}, "notes_on_the_results": {"notes": ["Two bands meet at the conduction bottom, to within 5 meV.", "The remaining notes are on the crystal's structure and ground state.", "In our tests on crystals of molecules, so narrow a gap in r²SCAN+rVV10 was typically 25 to 40% narrower than HSE06's, which may itself be too narrow."], "on_the_method": {"known_error": "We have no test on crystals of molecules or on bands as narrow as its electrons' and holes', whose masses depend strongly on the functional, and whose real carriers often hop as small polarons."}}, "run_times": {"this_property": ["r²SCAN+rVV10 single point with band energies, 7 runs (64 atoms, 18 k-points): from 12 s (bands at 2 k-points) to 3.6 min (bands at 320 k-points) on 16 vCPUs (Intel Xeon), summing to 10 min.", "BoltzTraP2, band interpolation and Boltzmann transport (64 atoms, 4 bands, 497 irreducible k-points): 8 s on 4 vCPUs (AMD EPYC).", "Together these used 2.8 vCPU-hours."]}}